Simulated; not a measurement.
{"formula": "YbNi3", "space_group": "R-3m", "property": "plasma frequency and Fermi velocity", "method": {"name": "r²SCAN", "program": "The DFT code and BoltzTraP2 26.3.1", "known_error": "In our tests on 28 metals, its plasma frequencies missed the measured ones by 13% in the median and were mostly too high, most of all in the magnets Fe and FeSn, at 1.7 and 2.6 times the measured."}, "notes": ["BoltzTraP2 interpolated the bands from 968 irreducible k-points. The sums over the Fermi surface are at 300 K, without spin–orbit coupling. The plasma frequency is Drude's, unscreened. All electrons are taken to have one mean free path λ, which isn't calculated. Correlations that make electrons heavier are left out.", "These are the figures of the magnetic order that is given, and can change much with that order.", "The remaining notes are on the crystal's structure and ground state.", "r²SCAN binds trivalent Yb too weakly, by about 0.6 eV for each Yb atom beyond its usual error, and divalent YbCl₂ by 0.4, in our tests against measurement. It also puts Yb's filled 4f levels too high, which narrows the gap of a compound of divalent Yb or closes it.", "r²SCAN can give a metal moments that are too large, or that the real one lacks, and can choose the wrong order."], "caution": "The crystal's structure or ground state is in some doubt; see the notes after the results.", "values": {"plasma_frequency_eV": 2.68, "rms_fermi_velocity_1e5_m_per_s": 1.4, "resistivity_times_mean_free_path_1e-16_ohm_m2": 14.8, "lowest_plasma_frequency_eV": 2.28, "highest_plasma_frequency_eV": 2.85, "resistivity_times_mean_free_path_along_best_axis_1e-16_ohm_m2": 13.8, "resistivity_times_mean_free_path_along_worst_axis_1e-16_ohm_m2": 17.3, "spin_polarisation_of_current_percent": 44}, "structure": {"cell": {"a": 4.902, "c": 23.964}, "sites": [["Yb", "3a", 0, 0, 0], ["Yb", "6c", 0, 0, 0.1402], ["Ni", "3b", 0, 0, 0.5], ["Ni", "6c", 0, 0, 0.3329], ["Ni", "18h", 0.1667, 0.8333, 0.4145]], "relaxed_in": "r²SCAN", "starting_structure": "a calculated one from the Materials Project"}, "ground_state": {"method": "r²SCAN", "program": "dft", "energy_above_hull_meV_per_atom": 0, "magnetic_order": "ferromagnetic", "kind_of_order_is_decided_in_this_method": false}, "notes_on_the_results": {"notes": ["The plasma frequency is 2.85 eV in the ab plane and 2.28 along c, with a root mean square of 2.68.", "The resistivity times λ is 13.8 × 10⁻¹⁶ Ω m² in the ab plane and 17.3 along c, with a harmonic mean of 14.8.", "The mean plasma frequency is 2.27 eV for the majority spin and 1.41 eV for the minority spin, which add in squares. In these sums the two spins have 0.23 and 1.69 states per eV and atom, with root-mean-square velocities of 3.43 and 0.79 × 10⁵ m/s. With one relaxation time, the current's spin polarisation is 44%, in favour of the majority spin.", "The remaining notes are on the crystal's structure and ground state.", "The magnetic order is undecided, since the lowest states are too close to rank with confidence.", "Spin–orbit coupling takes the ground state's density of states at the Fermi level from 1.64 to 2.25 per eV per atom. So large a change may come from a sharp peak, and is then unreliable."]}, "run_times": {"this_property": ["r²SCAN single point with band energies, 22 runs (12 atoms, 500 k-points, spin-polarised): from 4.7 min (bands at 160 k-points) to 16 min (bands at 242 k-points) on 16 vCPUs, summing to 2.5 h.", "BoltzTraP2, band interpolation and Boltzmann transport, 4 runs (12 atoms): from 11 s (28 bands, 58 irreducible k-points) to 23 s (30 bands, 968 irreducible k-points) on 4 vCPUs (AMD EPYC), summing to 59 s.", "Together these used 40 vCPU-hours."]}}